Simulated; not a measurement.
{"formula": "CaZr4Rh5", "space_group": "P4/mmm", "property": "orbital make-up of the electronic states", "method": {"name": "r²SCAN, with Löwdin's projections of the states", "program": "our DFT code", "known_error": "In our tests on 61 crystals, our DFT code and VASP agreed within 0.05 eV on a centre and 1 point on a share nine times in ten, but another choice of orbitals often changes a share by 10 to 60% of itself, and typically moves a centre by 0.1 eV, or by 0.3 for an early metal's d and 0.7 for a metal's p."}, "notes": ["Our DFT code projects the states on free atoms' orbitals, made orthogonal by Löwdin's method, and our own script averages over energy, so counts and shares are approximate.", "A shell's centre is the mean energy of the middle 80% of its filled states, over all its element's atoms, and its marks are the means around their 10% and 90% points. Its count includes its share of the bonds, so a formally empty shell has one too.", "Energies are from the Fermi level, and states are counted down to −12 eV, or −17 for Zr 4d. A shell may have gaps between its marks, so its centre is a mean and needn't be a level. Weight in a distant band can pull a mark far out, and the centre too.", "Densities of states are of both spins, and are converged to about 5%, except beside narrow peaks and in dips. Those at the Fermi level are averaged over about 0.1 eV, so beside a steep edge they take in its tail.", "The rest of the states lies in shells that aren't named, such as most elements' outer s, or in no orbital, as between the atoms. Most metals' empty p shells aren't projected on, so their neighbours' counts and shares take in part of that weight.", "The empty d shell of Ca is projected on for the shares, and not for the counts.", "The d shell of Ca is wide enough to take in part of the neighbours' states, so its weight at the Fermi level can be too high."], "structure": {"cell": {"a": 3.276, "c": 17.118}, "sites": [["Ca", "1a", 0, 0, 0], ["Zr", "2g", 0, 0, 0.2078], ["Zr", "2g", 0, 0, 0.4039], ["Rh", "1d", 0.5, 0.5, 0.5], ["Rh", "2h", 0.5, 0.5, 0.1265], ["Rh", "2h", 0.5, 0.5, 0.3099]], "relaxed_in": "r²SCAN", "starting_structure": "a calculated one from the Alexandria database"}, "values": {"filled_shells": {"Zr 4d": {"electrons_per_atom": 2.9, "centre_eV": -3.1, "lower_mark_eV": -4.7, "upper_mark_eV": -0.6}, "Rh 4d": {"electrons_per_atom": 8.4, "centre_eV": -3.02, "lower_mark_eV": -4.4, "upper_mark_eV": -1.5}}, "states_at_the_fermi_level_per_eV_per_atom": 0.66, "mean_states_per_eV_per_atom_in_ranges_from_the_fermi_level": {"−1.5 to 0 eV": 0.5, "−0.3 to 0 eV": 0.71, "0 to 0.3 eV": 0.7, "0 to 1.5 eV": 1.02}, "shares_at_the_fermi_level_percent": {"Zr 4d": 41, "Rh 4d": 38, "Ca 3d": 4, "the rest": 16}, "states_at_the_fermi_level_per_eV_per_atom_of_its_element": {"Ca 3d": 0.27, "Zr 4d": 0.68, "Rh 4d": 0.51}}, "ground_state": {"method": "r²SCAN", "program": "our DFT code", "energy_above_hull_meV_per_atom": 29, "magnetic_order": "none"}, "notes_on_the_results": {"notes": ["Within 1.5 eV of the Fermi level the density of states, per eV and atom and averaged over about 0.1 eV, is highest (1.21) at +0.85 eV. Within 1.5 eV of the Fermi level it is lowest (0.32) at −0.80 eV."]}, "run_times": {"this_property": ["Our DFT code, r²SCAN single point with density of states, 2 runs (10 atoms, 363 k-points, 1,600-point k-mesh for the density of states): 18 to 20 s each on 16 vCPUs (AMD EPYC).", "Of these, the runs added for the analysis of the shells (methods run: r²SCAN) used 5.3 vCPU-minutes.", "Of these, the runs added for the analysis of the Fermi level (methods run: r²SCAN) used 4.8 vCPU-minutes.", "A calculation may also rest on runs that weren't added for it."]}}